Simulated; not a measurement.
{"formula": "Ni5Zn3", "space_group": "Cmmm", "property": "Bader charges", "method": {"name": "r²SCAN, with Bader's analysis of the density", "program": "our DFT code", "known_error": "In our tests on over 100 crystals, our DFT code's and VASP's mean charges of an element differed by 0.01 e in the median, and by about 0.3 e at most, in perchlorates, where our DFT code's match a calculation with all the electrons."}, "notes": ["Sites are numbered by element in the order of the structure's list, and are given only where an element's atoms differ by 0.05 e or more.", "A Bader charge is not an oxidation state: in a salt it's usually smaller, and in an alloy it also counts how the atoms share the space.", "Our own script averages the atoms' charges, and gives any maximum of the density on a bond between two like atoms of a non-metal or metalloid to those atoms.", "Electrons between the atoms, as in an electride, count as an atom's unless the density has a maximum there.", "The remaining notes are on the crystal's structure and ground state.", "r²SCAN can give a metal moments that are too large, or that the real one lacks, and can choose the wrong order."], "values": {"mean_charges_e": {"Ni": -0.16, "Zn": 0.26}, "charges_of_unlike_sites_e": {"Ni1": -0.1, "Ni2": -0.17, "Ni3": -0.17, "Zn1": 0.22, "Zn2": 0.28}, "mean_basin_volumes_Å3": {"Ni": 11.5, "Zn": 10.9}}, "structure": {"cell": {"a": 6.684, "b": 7.344, "c": 3.678}, "sites": [["Ni", "2a", 0, 0, 0], ["Ni", "4e", 0.25, 0.25, 0], ["Ni", "4h", 0.2532, 0, 0.5], ["Zn", "2b", 0.5, 0, 0], ["Zn", "4j", 0, 0.2401, 0.5]], "relaxed_in": "r²SCAN", "starting_structure": "a calculated one from the Alexandria database"}, "ground_state": {"method": "r²SCAN", "program": "our DFT code", "energy_above_hull_meV_per_atom": 28, "magnetic_order": "ferromagnetic"}, "run_times": {"this_property": ["Our DFT code, r²SCAN single point with Bader charges (8 atoms, 1,000 k-points, spin-polarised): 41 s on 16 vCPUs (AMD EPYC)."]}}